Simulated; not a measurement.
{"formula": "Ni2Te", "space_group": "P-3m1", "property": "optical response and colour of a metal", "method": {"name": "r²SCAN+rVV10", "program": "dft", "known_error": "In our tests on 21 metals, its reflectance near 633 nm missed the measured one by 4 percentage points in the median, but by 19 to 28 in copper, TiN and AuAl₂, and in an earlier test by 38 in VN."}, "notes": ["The spectrum is that of independent particles, without local fields or spin–orbit coupling. The free electrons' damping isn't calculated, but taken as 0.1 eV. The transitions between bands are smeared by 0.1 eV, and their lifetimes, which would smooth peaks and dips, are left out.", "A reflectance is a flat surface's at normal incidence, and the colour is that of its mirror reflection in daylight. They and ε are means over polarisations. The film is free-standing and has that mean ε, and the sunlight is AM1.5G. The sphere is far smaller than the wavelength, and a value for a range is a mean over photon energy.", "Local fields would change ε most for light polarised perpendicular to its layers.", "The lowest plasmon is taken as the first energy at which ε₁ rises through zero with an ε₂ under 2, or under 5 if that zero is sharp. The strongest peak of energy loss can lie far higher. Over 8 eV ε₁ often grazes zero, so the plasmon can be many eV wide, and another zero could have counted. Its energy hasn't been tested against measurement."], "values": {"unscreened_plasma_energy_of_free_electrons_eV": 3.85, "least_unscreened_plasma_energy_over_polarisations_eV": 1.45, "polarisation_of_plasmon_and_onset": "across c", "lowest_plasmon_eV": 16.85, "interband_onset_eV": null, "reflectance_percent": {"450 nm": 50, "550 nm": 52, "633 nm": 53, "650 nm": 53}, "permittivity_at_633_nm": {"ε1": -0.46, "ε2": 16}, "interband_ε2": {"0.5 eV": 32, "0.75 eV": 33, "1 eV": 30, "1.25 eV": 27, "1.5 eV": 20, "2 eV": 15, "3 eV": 8.6, "5 eV": 7.6}, "plasmonic_quality_−ε1/ε2_at_633_nm": 0.03, "colour_CIELAB": {"L*": 77, "a*": 0, "b*": 2, "C*": 2}, "sunlight_absorbed_by_an_opaque_piece_percent": 45, "daylight_through_a_10_nm_film_percent": 30, "width_of_hyperbolic_range_eV": 0.1, "absorption_of_a_small_sphere_in_water_um2_per_um3": {"400 to 700 nm": 20, "700 to 1350 nm": 5.4}, "mean_interband_ε2_from_800_to_2500_nm": 29}, "structure": {"cell": {"a": 3.976, "c": 7.435}, "sites": [["Ni", "2c", 0, 0, 0.1614], ["Ni", "2d", "1/3", "2/3", 0.0561], ["Te", "2d", "1/3", "2/3", 0.7121]], "relaxed_in": "r²SCAN+rVV10", "starting_structure": "a calculated one from the Alexandria database"}, "ground_state": {"method": "r²SCAN+rVV10", "program": "dft", "energy_above_hull_meV_per_atom": 15, "magnetic_order": "none"}, "notes_on_the_results": {"notes": ["The free electrons' plasma energy is 3.85 eV (4.6 across c and 1.5 along c). The plasmon is given for light polarised across c, where the crystal conducts best. That polarisation's ε₁ first rises through zero at 3.71 eV, but with an ε₂ of 3.6 that is too damped to count as a plasmon. With such a loss a zero counts only if its width is under a fifth of its energy, and this one's width is 1.17 eV. The lowest zero that is sharp, or has little loss, is the plasmon at 16.85 eV.", "Up to 8 eV, the mean ε₂ of the transitions between bands has local peaks of 35 at 0.6 eV and 7.8 at 5.1 eV. For light polarised across c, the ε₂ of the transitions between bands is already over 1 at 0.3 eV, the lowest energy that is looked at, so no onset is given. A clear window, in which it stays under 1 just above the plasmon, is looked for only where the plasmon lies under 5 eV.", "At 633 nm, by axis, ε is −5.7 + 16i across c and 10 + 15i along c. Depending on the polarisation, it reflects 58% across c and 43% along c, a contrast of 15 points.", "Between 0.5 and 5 eV, a small sphere of it in water absorbs with its most prominent peak at 3.39 eV, where its cross-section for each volume is 79 μm² per μm³ and ε is −2.9 + 3.4i for the polarisation that absorbs most. The sphere's plasmon needs ε₁ near −3.5 and a small ε₂.", "From 0.34 eV to 0.44 eV the crystal is hyperbolic: ε₁ is negative for one polarisation and positive for another, and in both larger in size than ε₂. The loss matters least at 0.39 eV, where ε is −91 + 60i across c and 19 + 13i along c. Its lower end is set by the positive ε₁, and just beyond it ε is 12 + 13i along c. Its upper end is set by the negative ε₁, and just beyond it ε is −55 + 56i across c."]}, "run_times": {"this_property": ["r²SCAN+rVV10 single point with independent-particle optics (6 atoms, 726 k-points, 105 bands, k·p interpolation between the k-points): 63 s on 4 vCPUs (AMD EPYC)."]}}